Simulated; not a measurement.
{"formula": "Gd3Mg2Sb3O14", "space_group": "R-3m", "property": "relaxed structure and formation energy", "method": {"name": "r²SCAN", "program": "dft", "known_error": "On oxides and halides in our tests, it missed measured formation enthalpies by 0.07 eV per atom and volumes by 1% on average. Its competing phases and elements may have used any of our builds. Put on one zero, their energies agreed within 0.13 meV per atom in nine of ten, but about one magnetic run in fifty ended in another state."}, "notes": ["A learned potential took the relaxation's first steps, and DFT finished it. No distortion of lower symmetry was looked for, except any that an order of spins or orbitals brings, so the crystal may be unstable against one.", "The values with spin–orbit coupling rest on a further run, with no atom moved and the spins started along c. All the others leave it out.", "The hull is built from a list of measured and predicted phases of these elements, in the same method. Most of those were relaxed by a learned potential and then loosely by DFT, which in a few left the potential's cell as it was.", "A label such as Mg1 counts that element's sites, in the structure's order.", "Our list of phases has no other structure of this formula, so none was compared.", "The gap in r²SCAN is typically 20 to 30% too narrow, by our tests.", "r²SCAN can choose the wrong magnetic order, or give one to a crystal that really has none."], "caution": "Some of these results are doubtful; see the notes after them.", "values": {"formation_energy_eV_per_atom": -2.673, "energy_above_hull_meV_per_atom": 0, "cohesive_energy_eV_per_atom": 5.53, "band_gap_eV": 3.52, "gap_is_direct": false, "least_direct_gap_eV": 3.74, "density_g_per_cm3": 6.78, "volume_Å3_per_atom": 12.35, "magnetic_order": "ferrimagnetic", "kind_of_order_is_decided_in_this_method": false, "net_moment_μB_per_formula_unit": 7.0, "formation_energy_with_spin_orbit_eV_per_atom": -2.667, "band_gap_with_spin_orbit_eV": 3.51, "dimensions_of_bonding": 3, "is_polar": false, "nearest_neighbours_Å": {"Sb–O": 1.94, "Mg–O": 2.0, "Gd–O": 2.3}, "neighbours": {"Gd": "8 O (2 at 2.30, 4 at 2.48 and 2 at 2.55 Å)", "Mg1": "8 O (2 at 2.00 and 6 at 2.55 Å, the nearest two 180° apart)", "Mg2": "6 O at 2.09 Å [MgO₆ octahedron, angles 80 to 100°]", "Sb": "6 O (2 at 1.94 and 4 at 1.99 Å) [SbO₆ octahedron, angles 83 to 97°]", "O1": "1 Mg at 2.00 Å and 3 Gd at 2.30 Å", "O2": "2 Sb at 1.99 Å (135° apart), 1 Gd at 2.55 Å and 1 Mg at 2.55 Å", "O3": "1 Sb at 1.94 Å, 1 Mg at 2.09 Å and 2 Gd at 2.48 Å"}, "shortest_distances_of_other_pairs_Å": {"Gd–Mg": 3.59, "Gd–Sb": 3.59, "Mg–Sb": 3.59, "Gd–Gd": 3.68, "Sb–Sb": 3.68}, "lowest_mixture_of_other_formulas": [{"formula": "GdSbO4", "space_group": "P2_1/c", "share_of_atoms": 0.409, "formation_energy_eV_per_atom": -2.573, "structure_is_by_analogy": true}, {"formula": "Mg4Sb2O9", "space_group": "P-3c1", "share_of_atoms": 0.341, "formation_energy_eV_per_atom": -2.375, "structure_is_from": "Alexandria"}, {"formula": "Gd3SbO7", "space_group": "Cmcm", "share_of_atoms": 0.25, "formation_energy_eV_per_atom": -3.157, "structure_is_from": "the Materials Project"}], "energy_above_that_mixture_meV_per_atom": -21}, "structure": {"cell": {"a": 7.359, "c": 17.374}, "sites": [["Gd", "9d", 0.5, 0, 0.5], ["Mg", "3a", 0, 0, 0], ["Mg", "3b", 0, 0, 0.5], ["Sb", "9e", 0.5, 0, 0], ["O", "6c", 0, 0, 0.1152], ["O", "18h", 0.1352, 0.8648, 0.6886], ["O", "18h", 0.145, 0.855, 0.4436]], "relaxed_in": "r²SCAN", "before_relaxation": {"source": "a guess, made by putting other elements into another crystal's structure, and relaxing or resizing it with learned potentials", "space_group": "R-3m", "cell": {"a": 7.354, "c": 17.375}, "sites": [["Gd", "9d", 0.5, 0, 0.5], ["Mg", "3a", 0, 0, 0], ["Mg", "3b", 0, 0, 0.5], ["Sb", "9e", 0.5, 0, 0], ["O", "6c", 0, 0, 0.1155], ["O", "18h", 0.1356, 0.8644, 0.6883], ["O", "18h", 0.1452, 0.8548, 0.4438]]}}, "notes_on_the_results": {"notes": ["Through its 8 O, Gd shares edges with 4 Gd, 4 Mg and 4 Sb. Through its 8 O, Mg1 shares edges with 6 Gd and 6 Sb. Through its 6 O, Mg2 shares edges with 6 Gd, and corners with 6 Sb. Through its 6 O, Sb shares edges with 4 Gd and 2 Mg, and corners with 2 Mg and 4 Sb (Sb–O–Sb 135°).", "The formation energy is relative to ferromagnetic hcp Gd, hcp Mg, rhombohedral Sb and O₂ molecules.", "The relaxed crystal is itself among the listed phases, one built by analogy with a form of Sm₃Mg₂Sb₃O₁₄.", "The magnetic order is undecided, since the lowest states are too close to rank with confidence.", "The gap depends on the order: in r²SCAN and on the same k-points, another state, with opposed spins and no net moment, has a gap that is 0.14 eV wider.", "The band gap is indirect, from a point near k = (0.2, 0, 1.36) to Γ. Both edges of the gap belong to the majority spin. The least direct gap within one spin lies at Γ. Here k is in the reciprocal axes of the conventional cell."]}, "run_times": {"relaxation_and_ground_state": ["The learned potential PET-OMat, first guess at the structure, which DFT may not use (22 atoms): 11 s on 4 vCPUs (AMD EPYC).", "r²SCAN single point, 5 runs (spin-polarised): from 14 s (22 atoms, 32 k-points, light settings) to 30 s (44 atoms, 16 k-points, light settings) on 4 vCPUs (Intel Xeon), summing to 1.7 min.", "r²SCAN single point, 8 runs (spin-polarised): from 13 s (44 atoms, 16 k-points, light settings) to 98 s (22 atoms, 196 k-points) on 16 vCPUs (Intel Xeon), summing to 4.2 min.", "r²SCAN relaxation (22 atoms, 50 k-points, spin-polarised, 5 steps): 23 s on 16 vCPUs (Intel Xeon).", "r²SCAN single point with band energies, 3 runs (22 atoms, spin-polarised): from 18 s (3×3×3 k-mesh, bands at 16 k-points) to 36 s (196 k-points, bands at 11 k-points) on 16 vCPUs (Intel Xeon), summing to 86 s.", "r²SCAN+SOC single point with band energies (22 atoms, 3×3×3 k-mesh, bands at 16 k-points): 24 s on 16 vCPUs (Intel Xeon).", "Together these used 1.8 vCPU-hours."]}}